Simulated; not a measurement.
{"formula": "YAuAl", "space_group": "Pnma", "property": "shifts of the vibrations at Γ with pressure", "method": {"name": "harmonic modes at Γ, from force constants by perturbation theory in r²SCAN, in cells with 2% less and more volume, with the shape and atoms relaxed", "program": "The DFT code, with our own scripts for the modes and their slopes", "known_error": "In our only test on a metal, Sb, the slope was nearly twice the measured one, while in 14 insulators without moments, half of 62 measured slopes, all under 10 cm⁻¹ per GPa, were met within 0.4."}, "notes": ["A Grüneisen parameter is −d ln ν/d ln V, and a slope is that times the frequency over the bulk modulus, both at zero pressure and 0 K.", "In our tests, two codes' Grüneisen parameters differed by up to 0.15 for lines above 170 cm⁻¹, and mostly by up to 0.4 for those from 90 to 150, and none under 90 was compared. For a line near 90 cm⁻¹ that pressure softens fast, they were −5.9 and −4.4.", "In our tests on 20 non-magnetic metals in r²SCAN, 1.5 times the k-points along each axis changed the highest line's Grüneisen parameter by 3% or less in 18, and by 10 and 14% in the other two.", "The k-points can move a metal's low modes far: in our tests a denser mesh raised one by half in one metal, and made a large imaginary one real in another.", "The values leave out spin–orbit coupling."], "caution": "Some of these results are doubtful; see the notes after them.", "values": {"highest_mode_slope_cm-1_per_GPa": 4.3, "highest_mode_gruneisen_parameter": 1.43, "least_gruneisen_parameter_of_modes_from_50_cm-1": 1.3, "modes": [{"frequency_cm-1": 61, "symmetry": "Ag", "allowed_in": "Raman", "gruneisen_parameter": 1.3, "slope_cm-1_per_GPa": 0.8, "kinetic_energy_and_motion": "Au 79%"}, {"frequency_cm-1": 73, "symmetry": "Ag", "allowed_in": "Raman", "gruneisen_parameter": 1.9, "slope_cm-1_per_GPa": 1.3, "kinetic_energy_and_motion": "Au 95%"}, {"frequency_cm-1": 73, "symmetry": "B1u", "allowed_in": "infrared", "gruneisen_parameter": 2.3, "slope_cm-1_per_GPa": 1.7, "kinetic_energy_and_motion": "Au 97%"}, {"frequency_cm-1": 75, "symmetry": "B3g", "allowed_in": "Raman", "gruneisen_parameter": 2.0, "slope_cm-1_per_GPa": 1.5, "kinetic_energy_and_motion": "Au 94%"}, {"frequency_cm-1": 79, "symmetry": "Au", "allowed_in": "neither Raman nor infrared", "gruneisen_parameter": 2.0, "slope_cm-1_per_GPa": 1.6, "kinetic_energy_and_motion": "Au 91%"}, {"frequency_cm-1": 85, "symmetry": "B1g", "allowed_in": "Raman", "gruneisen_parameter": 1.8, "slope_cm-1_per_GPa": 1.5, "kinetic_energy_and_motion": "Au 95%"}, {"frequency_cm-1": 89, "symmetry": "B2g", "allowed_in": "Raman", "gruneisen_parameter": 1.8, "slope_cm-1_per_GPa": 1.5, "kinetic_energy_and_motion": "Au 98%"}, {"frequency_cm-1": 95, "symmetry": "B3u", "allowed_in": "infrared", "gruneisen_parameter": 1.9, "slope_cm-1_per_GPa": 1.7, "kinetic_energy_and_motion": "Au 87%"}, {"frequency_cm-1": 97, "symmetry": "B2g", "allowed_in": "Raman", "gruneisen_parameter": 2.0, "slope_cm-1_per_GPa": 1.9, "kinetic_energy_and_motion": "Au 97%"}, {"frequency_cm-1": 106, "symmetry": "B3u", "allowed_in": "infrared", "gruneisen_parameter": 3.3, "slope_cm-1_per_GPa": 3.5, "kinetic_energy_and_motion": "Y 50%, Au 40%"}, {"frequency_cm-1": 110, "symmetry": "Ag", "allowed_in": "Raman", "gruneisen_parameter": 2.6, "slope_cm-1_per_GPa": 2.8, "kinetic_energy_and_motion": "Y 74%"}, {"frequency_cm-1": 117, "symmetry": "Ag", "allowed_in": "Raman", "gruneisen_parameter": 2.3, "slope_cm-1_per_GPa": 2.7, "kinetic_energy_and_motion": "Y 88%"}, {"frequency_cm-1": 121, "symmetry": "B3u", "allowed_in": "infrared", "gruneisen_parameter": 1.9, "slope_cm-1_per_GPa": 2.3, "kinetic_energy_and_motion": "Y 88%"}, {"frequency_cm-1": 123, "symmetry": "B1g", "allowed_in": "Raman", "gruneisen_parameter": 1.9, "slope_cm-1_per_GPa": 2.3, "kinetic_energy_and_motion": "Y 92%"}, {"frequency_cm-1": 124, "symmetry": "B1u", "allowed_in": "infrared", "gruneisen_parameter": 2.1, "slope_cm-1_per_GPa": 2.6, "kinetic_energy_and_motion": "Y 63%, Au 30%"}, {"frequency_cm-1": 127, "symmetry": "B3g", "allowed_in": "Raman", "gruneisen_parameter": 2.1, "slope_cm-1_per_GPa": 2.6, "kinetic_energy_and_motion": "Y 98%"}, {"frequency_cm-1": 127, "symmetry": "Au", "allowed_in": "neither Raman nor infrared", "gruneisen_parameter": 1.6, "slope_cm-1_per_GPa": 2.1, "kinetic_energy_and_motion": "Y 95%"}, {"frequency_cm-1": 129, "symmetry": "B2u", "allowed_in": "infrared", "gruneisen_parameter": 2.2, "slope_cm-1_per_GPa": 2.8, "kinetic_energy_and_motion": "Y 67%, Au 33%"}, {"frequency_cm-1": 133, "symmetry": "B2g", "allowed_in": "Raman", "gruneisen_parameter": 2.2, "slope_cm-1_per_GPa": 2.9, "kinetic_energy_and_motion": "Y 86%"}, {"frequency_cm-1": 147, "symmetry": "B1u", "allowed_in": "infrared", "gruneisen_parameter": 2.0, "slope_cm-1_per_GPa": 2.9, "kinetic_energy_and_motion": "Y 71%, Al 23%"}, {"frequency_cm-1": 153, "symmetry": "B2g", "allowed_in": "Raman", "gruneisen_parameter": 1.9, "slope_cm-1_per_GPa": 2.8, "kinetic_energy_and_motion": "Y 97%"}, {"frequency_cm-1": 208, "symmetry": "B1u", "allowed_in": "infrared", "gruneisen_parameter": 2.23, "slope_cm-1_per_GPa": 4.6, "kinetic_energy_and_motion": "Al 71%, Y 28%"}, {"frequency_cm-1": 209, "symmetry": "B3u", "allowed_in": "infrared", "gruneisen_parameter": 2.19, "slope_cm-1_per_GPa": 4.5, "kinetic_energy_and_motion": "Al 82%, Y 17%"}, {"frequency_cm-1": 212, "symmetry": "B2g", "allowed_in": "Raman", "gruneisen_parameter": 1.96, "slope_cm-1_per_GPa": 4.1, "kinetic_energy_and_motion": "Al 95%"}, {"frequency_cm-1": 226, "symmetry": "Ag", "allowed_in": "Raman", "gruneisen_parameter": 1.99, "slope_cm-1_per_GPa": 4.4, "kinetic_energy_and_motion": "Al 75%, Y 22%"}, {"frequency_cm-1": 273, "symmetry": "Ag", "allowed_in": "Raman", "gruneisen_parameter": 1.72, "slope_cm-1_per_GPa": 4.6, "kinetic_energy_and_motion": "Al 95%"}, {"frequency_cm-1": 276, "symmetry": "B1u", "allowed_in": "infrared", "gruneisen_parameter": 1.76, "slope_cm-1_per_GPa": 4.8, "kinetic_energy_and_motion": "Al 90%"}, {"frequency_cm-1": 284, "symmetry": "B3g", "allowed_in": "Raman", "gruneisen_parameter": 1.52, "slope_cm-1_per_GPa": 4.3, "kinetic_energy_and_motion": "Al 92%"}, {"frequency_cm-1": 284, "symmetry": "B3u", "allowed_in": "infrared", "gruneisen_parameter": 1.61, "slope_cm-1_per_GPa": 4.5, "kinetic_energy_and_motion": "Al 96%"}, {"frequency_cm-1": 286, "symmetry": "B2u", "allowed_in": "infrared", "gruneisen_parameter": 1.49, "slope_cm-1_per_GPa": 4.2, "kinetic_energy_and_motion": "Al 91%"}, {"frequency_cm-1": 291, "symmetry": "B2g", "allowed_in": "Raman", "gruneisen_parameter": 1.57, "slope_cm-1_per_GPa": 4.5, "kinetic_energy_and_motion": "Al 91%"}, {"frequency_cm-1": 291, "symmetry": "Au", "allowed_in": "neither Raman nor infrared", "gruneisen_parameter": 1.39, "slope_cm-1_per_GPa": 4.0, "kinetic_energy_and_motion": "Al 95%"}, {"frequency_cm-1": 303, "symmetry": "B1g", "allowed_in": "Raman", "gruneisen_parameter": 1.43, "slope_cm-1_per_GPa": 4.3, "kinetic_energy_and_motion": "Al 89%"}], "bulk_modulus_GPa": 101, "percent_change_of_axes_for_1_percent_of_volume": {"a": 0.37, "b": 0.3, "c": 0.33}}, "structure": {"cell": {"a": 7.2, "b": 4.458, "c": 7.755}, "sites": [["Y", "4c", 0.0071, 0.25, 0.2005], ["Au", "4c", 0.2884, 0.25, 0.9078], ["Al", "4c", 0.1769, 0.25, 0.5798]], "relaxed_in": "r²SCAN", "starting_structure": "a calculated one from the Materials Project"}, "ground_state": {"method": "r²SCAN", "program": "dft", "energy_above_hull_meV_per_atom": 0, "magnetic_order": "none"}, "notes_on_the_results": {"notes": ["If it's really a metal, free electrons largely hide the infrared lines.", "A separate calculation of its harmonic spectrum, by frozen waves, found no imaginary mode at its own wavevectors.", "The remaining notes are on the crystal's structure and ground state.", "Learned potentials relaxed some other structures of this formula and put them higher, and DFT didn't calculate them, so one may still be lower."]}, "run_times": {"this_property": ["r²SCAN relaxation in a fixed cell, 6 runs (12 atoms, 360 k-points): from 12 s (1 step) to 22 s (4 steps) on 16 vCPUs (AMD EPYC), summing to 1.7 min.", "r²SCAN DFPT Γ-point phonons with their ground state, 3 runs (12 atoms, 360 k-points): 12 to 19 min each on 16 vCPUs, summing to 43 min.", "Together these used 12 vCPU-hours."]}}